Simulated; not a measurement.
{"formula": "CuScHfS4", "space_group": "Imma", "property": "point defect", "of": {"defect": "interstitial H"}, "method": {"name": "HSE06 supercell at one k-point, with the atoms held where r²SCAN left them after a search in PBEsol, and corrected for its size", "program": "VASP 6.6.1, with our DFT code for the band gap and the permittivities, and pydefect 0.10.1 for the correction", "known_error": "Hydrogen's levels were 0.09 eV from measured ones on average in eight semiconductors."}, "notes": ["Charges from +1 to −1 were calculated, in a supercell of 56 atoms whose images lie 10.4 Å apart. There, at one mean-value k-point, away from Γ, VASP relaxed 13 defect structures with PBEsol, and then, with r²SCAN, the best at each charge that the defect held. A relaxation stops, often at its first step in the second functional, once it is predicted to gain under 4 meV more in the first or 8 meV in the second, and that gain is counted. One that runs out of steps may have up to 50 meV left. The size correction (after Kumagai and Oba) uses a static permittivity of 18 to 27 by axis, from our DFT code's perturbation theory with r²SCAN. That functional gives this crystal a direct gap of only 0.18 eV, so the permittivity is a rough one, from a coarse k-mesh that avoids the points of high symmetry.", "VASP then ran HSE06 on three of the defect's structures and on the perfect cell, with the atoms held. Those are the states that were stable in r²SCAN or might become so, and the hybrid hasn't tested any other charge. The valence-band top is the perfect cell's highest level, moved by r²SCAN's step from its k-point to the true top, and the gap of 0.9 eV is HSE06's by our DFT code. These values leave out spin–orbit coupling, which hardly changes the ground state's gap.", "Only its likeliest places were calculated, so a lower one may have been missed. Only the nearest neighbours are listed, so longer bonds may be left out.", "A shallow level's depth isn't the hybrid's own, since the model takes its mass and permittivity from the study in r²SCAN.", "The remaining notes are on the crystal's structure and ground state.", "r²SCAN puts Cu's and Ag's filled d levels too high, so such a compound's gap is typically 0.6 to 1.1 eV too narrow, and can close."], "caution": "Some of these results are doubtful; see the notes after them.", "structure": {"cell": {"a": 7.343, "b": 7.343, "c": 10.401}, "sites": [["Cu", "4e", 0, 0.25, 0.6202], ["Sc", "4a", 0, 0, 0], ["Hf", "4c", 0.25, 0.25, 0.25], ["S", "8h", 0, 0.0076, 0.2493], ["S", "8i", 0.2442, 0.25, 0.0066]], "relaxed_in": "r²SCAN", "starting_structure": "a calculated one from the Alexandria database"}, "values": {"host_band_gap_eV": 0.9, "stable_charges": [1, 0], "transition_levels": [{"charges": "+1/0", "above_valence_band_eV": 0.9, "below_conduction_band_eV": 0.0, "kind": "shallow donor"}]}, "ground_state": {"method": "r²SCAN", "program": "our DFT code", "energy_above_hull_meV_per_atom": 0, "magnetic_order": "none"}, "notes_on_the_results": {"notes": ["As the Fermi level rises through the gap, the defect's charge goes from +1 to 0. (+1/0) is shallow: no deeper state of its electron was found, and a hydrogen-like model with a calculated band mass of 0.22 free-electron masses binds it by under 0.01 eV. No negative state was found to be stable in the gap (though the crossing (+1/−1) lies only 0.18 eV inside the conduction band).", "Counting from the valence-band top, the study from r²SCAN's energies, in the same gap, has (+1/0) shallow, under 0.01 eV from the conduction-band bottom by a hydrogen-like model.", "At a charge of +1, it has 1 S at 1.37 Å.", "In HSE06 some of the charge is in a band at a charge of 0, so that state is left out.", "These further numbers aren't settled. A state at a charge of 0 isn't counted, since some of the charge is in a band. If it is counted, then by HSE06's own states, at +1, 0 and −1, (+1/0) lies 0.42 eV inside the conduction band. The energy of so spread an electron depends on the cell. At its one k-point, the perfect crystal's lowest empty level lies 0.59 eV above the conduction-band bottom, and the electron gains up to 0.12 eV by exchange with itself."]}, "run_times": {"this_property": ["Our DFT code, r²SCAN single point (14 atoms, 3×3×3 k-mesh): 8 s on 4 vCPUs (Intel Xeon).", "Our DFT code, HSE06 single point, 2 runs (14 atoms, 4×4×4 k-mesh): 56 to 70 s each on 16 vCPUs (Intel Xeon).", "Our DFT code, HSE06 single point with band energies (14 atoms, 4×4×4 k-mesh, bands at 4 k-points): 2.4 min on 16 vCPUs (Intel Xeon).", "Our DFT code, r²SCAN single point with band energies (14 atoms, 4×4×4 k-mesh, bands at 4 k-points): 14 s on 4 vCPUs (Intel Xeon).", "Our DFT code, r²SCAN DFPT permittivity and Born charges with their ground state (14 atoms, 3×3×3 k-mesh): 2.5 min on 16 vCPUs (Intel Xeon).", "Our DFT code, r²SCAN DFPT Γ-point phonons with their ground state (14 atoms, 3×3×3 k-mesh): 11 min on 16 vCPUs (Intel Xeon).", "pydefect, finite-size charge corrections, 15 runs: 1 to 2 s each on 4 vCPUs (AMD EPYC), summing to 24 s.", "Its runs, timed or not, include those on the perfect crystal, and the semilocal search for the defect's structures."]}}